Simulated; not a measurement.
{"formula": "SrAgCrSe3", "space_group": "P2_1/m", "property": "effective masses", "method": {"name": "r²SCAN without spin–orbit coupling or phonons, as the bare bands' conductivity masses, averaged over each edge's carriers at 300 K", "program": "The DFT code and BoltzTraP2 26.3.1", "known_error": "We have no test on magnets, whose masses depend strongly on the functional."}, "notes": ["A carrier's mass is the harmonic mean over directions.", "The distance to the next band is the least at one k-point, among the states within 0.1 eV of the edge.", "A density-of-states mass is that of one band with both spins which would hold as many carriers.", "The moments are held in their order, which a real crystal may have lost at 300 K. Another order, even of nearly the same energy, can halve or double a heavy mass.", "Coordinates of k are in the reciprocal axes of the conventional cell.", "The remaining notes are on the crystal's structure and ground state.", "r²SCAN can choose the wrong magnetic order, or give one to a crystal that really has none."], "caution": "Some of these results are doubtful; see the notes after them.", "structure": {"cell": {"a": 7.674, "b": 3.991, "c": 9.308, "beta": 107.11}, "sites": [["Ag", "2e", 0.089, 0.25, 0.0967], ["Sr", "2e", 0.2301, 0.25, 0.7726], ["Cr", "2e", 0.6736, 0.25, 0.6487], ["Se", "2e", 0.1087, 0.25, 0.3789], ["Se", "2e", 0.5493, 0.25, 0.3678], ["Se", "2e", 0.7037, 0.25, 0.9499]], "relaxed_in": "r²SCAN", "starting_structure": "a calculated one from the Open Quantum Materials Database"}, "values": {"electron_mass_mₑ": 1.4, "electron_masses_by_direction_mₑ": {"along b": 0.81, "along a": 1.1, "normal to the ab plane": 14}, "electron_density_of_states_mass_mₑ": 1.9, "effective_density_of_conduction_states_at_300_K_per_cm3": 6.4e+19, "conduction_bottom_at": "near k = (0.49, 0.29, 0.03)", "distance_to_the_next_conduction_band_of_its_spin_eV": 0.18, "distance_to_the_conduction_bottom_of_the_other_spin_eV": 0.57, "hole_mass_mₑ": 0.64, "hole_masses_by_direction_mₑ": {"along b": 0.26, "along a": 1.2, "normal to the ab plane": 27}, "hole_density_of_states_mass_mₑ": 0.98, "effective_density_of_valence_states_at_300_K_per_cm3": 2.4e+19, "valence_top_at": "Γ", "distance_to_the_next_valence_band_of_its_spin_eV": 0.34, "distance_to_the_valence_top_of_the_other_spin_eV": 0.05}, "ground_state": {"method": "r²SCAN", "program": "dft", "energy_above_hull_meV_per_atom": 78, "magnetic_order": "ferromagnetic", "kind_of_order_is_decided_in_this_method": false}, "notes_on_the_results": {"notes": ["The gap of these bands, 0.43 eV, is well under HSE06's, 0.89, but HSE06 can overstate the gaps of such compounds, so either may be the nearer.", "The real crystal may be a metal, without these band edges.", "The remaining notes are on the crystal's structure and ground state.", "The magnetic order is undecided, since the lowest states are too close to rank with confidence.", "The gap depends on the order: in r²SCAN and on the same k-points, another state, with opposed spins and no net moment, has a gap that is 0.10 eV wider.", "Without a U, the gap in r²SCAN of a compound with moments on an open d shell can be several times too narrow."]}, "run_times": {"this_property": ["r²SCAN single point with band energies, 7 runs (12 atoms, 160 k-points, spin-polarised): from 16 s (bands at 1 k-point) to 45 s (bands at 320 k-points) on 16 vCPUs (AMD EPYC), summing to 3.8 min.", "BoltzTraP2, band interpolation and Boltzmann transport (12 atoms, 7 bands, 764 irreducible k-points): 26 s on 4 vCPUs (AMD EPYC).", "Together these used 62 vCPU-minutes."]}}